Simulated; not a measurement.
{"material": "amorphous C₆₄B₁₈Si₁₈ at 2.051 g/cm³", "nominal_atomic_percent": {"B": 18.0, "C": 64.0, "Si": 18.0}, "how_its_cells_were_made": "Learned potentials (NEPs) cooled 6 melts of about 100 atoms (starting temperature 3300 to 3800 K) at 7.8 to 120 K/ps, at the stated density. Of several coolings of each, the amorphous one of lowest energy was annealed by the learned potential PET-MAD. The amorphous ones were 5 from NEP89. VASP, in r²SCAN+rVV10 without spin, then relaxed each glass's atoms at 0 K. Springs hindered gas molecules from forming while it was hot. The density is an input. So fast a quench leaves far more dangling bonds than a real film has, and the composition may really crystallise or unmix.", "remarks": ["Some of these results are doubtful; see the notes after them."], "cell": "Number 4 of 5. One cell's values scatter about the glass's.", "atoms_in_the_cell": {"B": 18, "C": 64, "Si": 18}, "structure": {"method": "A learned potential's quench, last relaxed in r²SCAN+rVV10 by our DFT code.", "cubic_cell_side_angstrom": 10.595, "positions_angstrom": {"B": [[5.45, 5.6, 2.4], [1.93, 0.31, 10.1], [0.51, 4.85, 0.95], [6.01, 0.12, 10.26], [8.76, 7.29, 8.1], [0.32, 1.65, 2.8], [8.67, 7.82, 3.09], [6.45, 0.04, 1.33], [8.95, 10.07, 7.11], [3.65, 3.56, 4.69], [2.2, 1.48, 4.11], [1.88, 7.29, 4.78], [4.73, 1.17, 4.95], [7.61, 3.66, 0.18], [3.71, 7.7, 2.22], [3.77, 4.89, 2.81], [8.29, 2.54, 1.59], [1.55, 5.67, 6.15]], "C": [[3.95, 6.2, 2.08], [4.36, 5.59, 9.01], [2.35, 8.29, 1.77], [4.94, 5.35, 6.05], [4.92, 8.66, 2.42], [8.31, 5.2, 2.28], [7.98, 6.41, 2.77], [8.09, 3.69, 6.46], [5.33, 0.61, 2.22], [3.32, 9.99, 9.93], [10.12, 8.38, 3.14], [0.57, 0.74, 9.28], [6.21, 8.06, 2.69], [7.43, 8.79, 2.82], [9.75, 8.31, 8.82], [2.08, 5.31, 7.67], [0.44, 4.62, 5.45], [7.51, 7.86, 7.33], [10.0, 0.48, 3.13], [6.18, 4.34, 10.33], [8.44, 2.29, 10.58], [7.67, 1.86, 4.85], [2.85, 4.68, 4.08], [4.6, 10.35, 9.98], [8.18, 4.74, 7.45], [4.52, 10.06, 2.38], [6.61, 10.12, 6.62], [4.93, 3.99, 2.15], [4.1, 7.64, 5.75], [8.19, 4.08, 1.61], [3.14, 9.76, 5.03], [0.69, 7.2, 5.95], [5.24, 4.64, 0.84], [8.72, 0.9, 7.79], [1.75, 0.68, 1.03], [3.02, 8.37, 5.19], [5.29, 8.15, 6.27], [6.6, 4.7, 7.74], [4.74, 4.01, 5.64], [0.61, 5.47, 2.26], [0.34, 4.15, 10.26], [8.65, 2.92, 5.41], [3.63, 2.06, 4.24], [0.92, 2.47, 3.91], [2.75, 5.87, 4.98], [5.4, 9.56, 6.14], [6.52, 6.63, 2.71], [3.96, 6.27, 5.59], [7.63, 10.06, 2.18], [5.8, 3.17, 5.73], [5.74, 4.8, 9.08], [4.39, 10.36, 5.47], [6.01, 5.81, 6.83], [4.04, 6.5, 10.16], [9.21, 5.76, 7.72], [6.12, 2.15, 4.71], [0.78, 1.61, 1.33], [4.38, 5.83, 0.73], [10.39, 10.06, 6.33], [6.7, 3.31, 6.84], [6.3, 7.24, 6.85], [2.07, 10.47, 4.19], [7.64, 9.25, 7.05], [3.28, 5.37, 8.19]], "Si": [[10.56, 1.09, 7.43], [1.04, 7.25, 2.81], [9.99, 5.97, 6.0], [0.88, 7.58, 9.22], [7.87, 0.77, 9.57], [1.1, 4.33, 3.67], [9.71, 9.93, 9.89], [7.32, 1.26, 6.69], [10.56, 2.81, 5.54], [0.18, 9.91, 4.38], [0.47, 5.29, 8.83], [10.46, 2.33, 10.41], [0.51, 8.56, 7.17], [9.6, 9.75, 1.85], [2.81, 8.1, 10.46], [5.08, 2.3, 3.02], [2.6, 10.11, 2.29], [8.28, 1.11, 3.16]]}}, "density": {"method": "It's an input.", "g_per_cm3": 2.05}, "pressure": {"method": "The static pressure at that density, in r²SCAN+rVV10 by our DFT code.", "known_error": "It was within 1.5 GPa of VASP's in 19 films. It depends on the quench, and isn't a prediction of a deposited film's stress.", "gpa": -6.9}, "thermal_conductivity": {"method": "Calculated by the harmonic theory of Allen and Feldman, in r²SCAN+rVV10 without spin, by our plane-wave PAW DFT code. That relaxed the cell's atoms again at its volume, to 0.003 eV/Å, and found its force constants by perturbation theory, at 500 eV and the k-point (¼, ¼, ¼). They were interpolated to 4×4×4 wavevectors. The long-ranged forces of the Born charges are left out in this cell, where the filled and empty levels at that k-point, which may be a defect's, lie within 0.5 eV, and the levels there are smeared by 0.05 eV. A mode's diffusivity sums its couplings to the others by the heat flux, and we gave that sum's delta function a Gaussian's standard deviation of 2.1 meV, which is four spacings of the lower half of the modes. The modes have Bose–Einstein statistics, and the structure is frozen at every temperature. Anharmonicity, the long free paths of sound waves, any electrons' heat and a film's interfaces are left out.", "known_error": "It failed its check, and can read far too low. For 17 films of silicon nitride, silicon and carbon at room temperature, it gave a median 0.7 of the measured value, and 0.4 to 1.0 for eight in ten. It told them apart no better than one constant does. Hydrogenated silicon came out at a third of the measured value, and a bulk diamond-like carbon at under a tenth. Three carbon films read 0.8 to 1.5 at room temperature, and 0.4 to 0.9 at 100 K.", "cautions": ["Some of these results are doubtful; see the notes after them."], "at_300_k_w_per_m_k": 1.07, "along_x_y_and_z_at_300_k_w_per_m_k": [1.05, 1.36, 0.811], "by_temperature_w_per_m_k": {"100 K": 0.404, "150 K": 0.645, "200 K": 0.831, "250 K": 0.97, "300 K": 1.07, "400 K": 1.21, "500 K": 1.29, "600 K": 1.34}, "notes_on_the_results": {"cautions": ["In this cell, halving or doubling the Gaussian changes the value at 100 K by 16%."]}}, "notes_on_the_results": {"remarks": ["1 of the 6 melts ended with crystallites or stacked layers, and is left out."]}, "run_times": ["r²SCAN+rVV10 relaxation, perturbation theory and Allen–Feldman sums in our DFT code (100 atoms): 447 s on 16 vCPUs (AMD EPYC)."]}